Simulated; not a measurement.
{"formula": "YScO3", "space_group": "Ibca", "property": "point defect", "of": {"defect": "Mg on Y's site", "site": ["Y", "8e", 0, 0.25, 0.0361]}, "method": {"name": "DD-RSH-CAM supercell at one k-point, with the atoms relaxed from where r²SCAN left them after a search in PBEsol, and corrected for its size, with r²SCAN's changes of energy in a larger supercell of 160 atoms", "program": "VASP 6.6.1, with our DFT code for the band gap and the permittivities, and pydefect 0.10.1 for the correction", "known_error": "Four deep acceptors' levels were 0.4 to 1.2 eV deeper than measured; those tests had no larger supercell and no relaxation in the hybrid."}, "notes": ["This Mg has no valence electron left to give once the defect's charge is −1, so at +1 the further holes are on the host's atoms. Only the nearest neighbours are listed, so longer bonds may be left out. An element's sites are numbered in the order in which the structure lists them.", "The remaining notes are on the crystal's structure and ground state.", "The gap in r²SCAN is typically 20 to 30% too narrow, by our tests."], "caution": "Some of these results are doubtful; see the notes after them.", "values": {"host_band_gap_eV": 6.94, "stable_charges": [2, 1, 0, -1], "transition_levels": [{"charges": "+2/+1", "above_valence_band_eV": 1.76, "below_conduction_band_eV": 5.18}, {"charges": "+1/0", "above_valence_band_eV": 1.95, "below_conduction_band_eV": 4.99}, {"charges": "0/-1", "above_valence_band_eV": 2.18, "below_conduction_band_eV": 4.76}], "capture_of_a_carrier": {"charge_before": 0, "captures": "electron", "zero_phonon_line_eV": 4.76, "relaxation_energy_eV": 1.62, "mean_phonon_energy_meV": 54, "huang_rhys_factor": 30.1, "classical_barrier_to_nonradiative_capture_eV": 1.53, "emission_peak_if_radiative_eV": 3.15, "emission_width_at_300_K_eV": 0.79}}, "structure": {"cell": {"a": 10.187, "b": 10.213, "c": 10.293}, "sites": [["Y", "8d", 0.25, 0.0322, 0], ["Y", "8e", 0, 0.25, 0.0361], ["Sc", "8b", 0.25, 0.25, 0.25], ["Sc", "8c", 0.4626, 0, 0.25], ["O", "16f", 0.1098, 0.1505, 0.8744], ["O", "16f", 0.1163, 0.1082, 0.1616], ["O", "16f", 0.1577, 0.1224, 0.6182]], "relaxed_in": "r²SCAN", "starting_structure": "an ordered model of a disordered alloy, made by putting other elements into a structure from the Materials Project or the Crystallography Open Database and relaxing it with the learned potential PET-OMat"}, "ground_state": {"method": "r²SCAN", "program": "our DFT code", "energy_above_hull_meV_per_atom": 38, "magnetic_order": "none"}, "notes_on_the_results": {"notes": ["Charges from +3 to −1 were calculated, in a supercell of 80 atoms whose images lie 10.2 Å apart. There, at one mean-value k-point, away from Γ, VASP relaxed 44 defect structures with PBEsol, and then, with r²SCAN, the best at each charge that the defect held. A relaxation stops, often at its first step in the second functional, once it is predicted to gain under 4 meV more in the first or 8 meV in the second, and that gain is counted. One that runs out of steps may have up to 50 meV left. The size correction (after Kumagai and Oba) uses a static permittivity of 14.6 to 17.7 by axis. Each of two sites of Y had its own search through the charges. The numbers here are for the site Y2, on which the defect costs least in r²SCAN, to within 0.05 eV, at a charge of 0.", "VASP then relaxed the perfect cell and five of the defect's structures in DD-RSH-CAM, on the same lattice. The perfect cell's atoms moved by up to 0.02 Å, which gained 0.06 eV, and the defect's structures were given the same moves beforehand. The valence-band top is the perfect cell's highest level, moved by r²SCAN's step from its k-point to the true top. The gap of 6.94 eV is DD-RSH-CAM's by our DFT code on r²SCAN's structure, plus the 0.01 eV by which relaxing widened it at the cell's k-point. DD-RSH-CAM's share of exact exchange falls from 100% at short range to 25% at long range, which is the inverse of the crystal's electronic permittivity, and is half way between at 0.3 Å.", "With r²SCAN, VASP also relaxed the states that are stable or nearly so in a larger supercell, of 160 atoms whose images lie 14.4 Å apart, and corrected them likewise. That changed their energies by +0.02 eV at +1, −0.01 eV at 0 and 0.00 eV at −1. DD-RSH-CAM wasn't run in that cell, and its energies at those charges are given the same changes.", "As the Fermi level rises through the gap, the defect's charge goes from +2 to +1, then 0, then −1. (+2/+1) lies 1.76 eV above the valence-band top and 5.18 eV below the conduction-band bottom. (+1/0) lies 1.95 eV above the valence-band top and 4.99 eV below the conduction-band bottom. (0/−1) lies 2.18 eV above the valence-band top and 4.76 eV below the conduction-band bottom.", "Counting from the valence-band top, the study from r²SCAN's energies, in HSE06's gap of 5.6 eV, has (+1/0) unsettled at 0.62 eV; (0/−1) at 1.24 eV. That puts (0/−1) 4.37 eV below HSE06's conduction-band bottom. That study's energy at a charge of 0 isn't plain r²SCAN's, whose self-interaction tends to spread a carrier. The trapped hole's energy is taken from its orbital, as calculated in the same structure without that carrier.", "At a charge of −1, it has 6 O at 2.20 Å, where Y had 6 O at 2.25 Å. At a charge of 0, with one unpaired electron and 77% of the atoms' spin on one O, it has 5 O at 2.03 to 2.18 Å, where Y had 6 O at 2.25 Å (of which 1 O is now 2.68 Å away). At a charge of +1, it has 6 O at 2.02 to 2.26 Å, where Y had 6 O at 2.25 Å, and lies 0.3 Å off the site, and 2 O atoms have moved 0.7 to 0.8 Å off their sites, and two O have formed a bond of 1.48 Å. At a charge of +2, with one unpaired electron and 80% of the atoms' spin on one O, it has 5 O at 1.95 to 2.21 Å, where Y had 6 O at 2.25 Å (of which 1 O is now 2.72 Å away), and lies 0.5 Å off the site, and 2 O atoms have moved 0.7 to 0.8 Å off their sites, and two O have formed a bond of 1.48 Å.", "The defect's own relaxation in DD-RSH-CAM gained 0.33 eV at +2, 0.07 eV at +1, 0.16 eV at 0 and 0.03 eV at −1. With self-interaction taken out, the study in r²SCAN traps a hole 1.24 eV from the valence-band top, at a charge of 0. Methods can differ by half an eV or more on such a carrier, even on one structure.", "At a charge of 0 the defect can capture an electron from the conduction-band bottom, which frees 4.76 eV. The atoms then move, by 2.7 amu^½ Å in mass-weighted distance, and give 1.62 eV to phonons, so the emission peaks at 3.15 eV. Of that relaxation, 0.34 eV is the correction for the cell's size, mostly for the ions' polarisation beyond it. The motion and its forces are only those within the cell. By the forces that set off that motion, the phonons' mean energy is 54 meV, and so the Huang–Rhys factor is 30. That makes the band 0.69 eV wide at half its height in the cold, and 0.79 eV at 300 K. The two states' parabolas cross 1.5 eV up, which is the classical barrier to capture without light. Any error in DD-RSH-CAM's gap passes into these energies. Stiff modes rule the phonons' mean energy, so the Huang–Rhys factor is a lower bound. This hybrid's light wasn't checked against measurement.", "The levels on the other site are only for information, and are from r²SCAN's energies in the first supercell, counted from HSE06's valence-band top. On Y1 it costs 0.07 eV less in mid-gap, and has (+1/0) at 1.01 eV; (0/−1) at 1.08 eV.", "The charges +1 and 0 are stable by 0.12 eV at most, which is within this method's error, so they may not all be stable. In the study in r²SCAN, the last hole at a charge of +1 is bound hardly more deeply, if at all, than one that traps itself in the perfect crystal, which gains 0.61 eV with its self-interaction avoided. So it may belong or pass to the host, and that charge may not be stable. In our tests on nine oxides of Zn, Cd or main-group metals, DD-RSH-CAM's gap was always wider than the measured one, by 0.7 eV on average. So this gap may be too wide, and levels may lie nearer one edge or both than is given.", "The remaining notes are on the crystal's structure and ground state.", "Another structure of this formula, one from the Materials Project in space group Pnma, lies 23 meV per atom below the crystal."]}, "run_times": {"this_property": ["Our DFT code, r²SCAN DFPT permittivity and Born charges with their ground state (40 atoms, 3×3×3 k-mesh, further k-points of its own for the field's response): 41 s on 16 vCPUs (AMD EPYC).", "Our DFT code, RPA@r²SCAN dielectric matrix at one q-point with its ground state (40 atoms, 1 k-point, 2,234 empty bands, 100 eV screening cutoff): 60 s on 16 vCPUs (AMD EPYC).", "Our DFT code, DD-RSH-CAM single point (40 atoms, 16 k-points): 99 s on 16 vCPUs (AMD EPYC).", "Our DFT code, DD-RSH-CAM's screened stand-in single point with band energies (40 atoms, 16 k-points, bands at 5 k-points): 3.8 min on 16 vCPUs (AMD EPYC).", "Our DFT code, r²SCAN single point (40 atoms, 3×3×3 k-mesh): 17 s on 4 vCPUs (AMD EPYC).", "Our DFT code, HSE06 single point with band energies (40 atoms, 16 k-points, bands at 5 k-points): 5.4 min on 16 vCPUs (Intel Xeon).", "Our DFT code, r²SCAN single point with band energies (40 atoms, 32 k-points, bands at 4 k-points): 28 s on 4 vCPUs (Intel Xeon 6975P-C).", "Our DFT code, r²SCAN DFPT Γ-point phonons, permittivity and Born charges with their ground state (40 atoms, 3×3×3 k-mesh, further k-points of its own for the field's response): 7 s on one H100 GPU.", "pydefect, finite-size charge corrections, 65 runs: 2 to 4 s each on 4 vCPUs (AMD EPYC), summing to 3.0 min.", "Its runs, timed or not, include those on the perfect crystal, and the semilocal search for the defect's structures."]}}